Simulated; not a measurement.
{"formula": "NiPd2Te4", "space_group": "C2/m", "property": "plasma frequency and Fermi velocity", "method": {"name": "r²SCAN", "program": "The DFT code and BoltzTraP2 26.3.1", "known_error": "In our tests on 28 metals, its plasma frequencies missed the measured ones by 13% in the median and were mostly too high, most of all in the magnets Fe and FeSn, at 1.7 and 2.6 times the measured."}, "notes": ["BoltzTraP2 interpolated the bands from 8395 irreducible k-points. The sums over the Fermi surface are at 300 K, without spin–orbit coupling. The plasma frequency is Drude's, unscreened. All electrons are taken to have one mean free path λ, which isn't calculated. Correlations that make electrons heavier are left out."], "values": {"plasma_frequency_eV": 4.37, "rms_fermi_velocity_1e5_m_per_s": 5.62, "resistivity_times_mean_free_path_1e-16_ohm_m2": 16.0, "lowest_plasma_frequency_eV": 3.88, "highest_plasma_frequency_eV": 5.03, "resistivity_times_mean_free_path_along_best_axis_1e-16_ohm_m2": 12.6, "resistivity_times_mean_free_path_along_worst_axis_1e-16_ohm_m2": 19.9}, "structure": {"cell": {"a": 12.935, "b": 4.111, "c": 6.981, "beta": 122.87}, "sites": [["Ni", "2a", 0, 0, 0], ["Pd", "4i", 0.2583, 0, 0.244], ["Te", "4i", 0.1109, 0, 0.7743], ["Te", "4i", 0.3749, 0, 0.718]], "relaxed_in": "r²SCAN", "starting_structure": "a calculated one from the Alexandria database"}, "ground_state": {"method": "r²SCAN", "program": "dft", "energy_above_hull_meV_per_atom": 34, "magnetic_order": "none"}, "notes_on_the_results": {"notes": ["The plasma frequency is 5.03 eV at 2° from the normal to the ab plane, 4.13 along b and 3.88 at 2° from a, with a root mean square of 4.37. On their own k-mesh, these sums have 0.52 states per eV and atom at the Fermi level.", "The resistivity times λ is 12.6 × 10⁻¹⁶ Ω m² at 5° from the normal to the ab plane, 17.3 along b and 19.9 at 5° from a, with a harmonic mean of 16.0."]}, "run_times": {"this_property": ["r²SCAN single point with band energies, 15 runs (7 atoms, 288 k-points): from 9 s (bands at 320 k-points) to 31 s (bands at 1,399 k-points) on 16 vCPUs (AMD EPYC), summing to 5.3 min.", "BoltzTraP2, band interpolation and Boltzmann transport, 4 runs (7 atoms, 6 bands): from 7 s (352 irreducible k-points) to 55 s (2,684 irreducible k-points) on 4 vCPUs (AMD EPYC), summing to 82 s.", "BoltzTraP2, band interpolation and Boltzmann transport (7 atoms, 6 bands, 8,395 irreducible k-points): 3.7 min on 32 vCPUs (Intel Xeon).", "Together these used 3.5 vCPU-hours."]}}